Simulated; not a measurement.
{"formula": "VTe4I", "space_group": "P-1", "property": "electric field gradients and quadrupole couplings", "method": {"name": "r²SCAN+rVV10", "program": "dft", "known_error": "In our tests on 74 crystals, 83 quadrupole couplings of various elements lay typically 10% from the measured ones, and within 25% four times in five, though small ones can be far off."}, "notes": ["The gradients are for atoms at rest. Vzz is the tensor's principal value of largest size. A coupling is the size of eQVzz/h, for the isotope's tabulated quadrupole moment Q (Stone, IAEA, INDC(NDS)-0833, 2021). A site's number counts its element's sites in the structure's order.", "Spin–orbit coupling is left out, which can move the gradients at and beside Te and I. In our tests it moved some heavy elements' by next to nothing, and Bi's in Bi₂Se₃ by over half."], "caution": "Some of these results are doubtful; see the notes after them.", "structure": {"cell": {"a": 6.488, "b": 7.797, "c": 9.079, "alpha": 110.33, "beta": 110.52, "gamma": 100.83}, "sites": [["V", "2i", 0.2505, 0.0025, 0.0012], ["Te", "2i", 0.0532, 0.8525, 0.174], ["Te", "2i", 0.1639, 0.3202, 0.1913], ["Te", "2i", 0.3192, 0.8434, 0.7058], ["Te", "2i", 0.3951, 0.6844, 0.9386], ["I", "2i", 0.3267, 0.1898, 0.5735]], "relaxed_in": "r²SCAN+rVV10", "starting_structure": "a calculated one from the Open Quantum Materials Database"}, "values": {"sites": {"V": {"Vzz_1e21_V_per_m2": 4.07, "asymmetry": 0.24, "isotope": "51V", "quadrupole_coupling_size_MHz": 5.11, "highest_NQR_line_MHz": 1.09}, "Te1": {"Vzz_1e21_V_per_m2": 58.8, "asymmetry": 0.16}, "Te2": {"Vzz_1e21_V_per_m2": -24.2, "asymmetry": 0.55}, "Te3": {"Vzz_1e21_V_per_m2": 56.3, "asymmetry": 0.18}, "Te4": {"Vzz_1e21_V_per_m2": -26.0, "asymmetry": 0.8}, "I": {"Vzz_1e21_V_per_m2": -27.5, "asymmetry": 0.35, "Vzz_axis": "along a", "isotope": "127I", "quadrupole_coupling_size_MHz": 457, "highest_NQR_line_MHz": 134}}}, "ground_state": {"method": "r²SCAN+rVV10", "program": "dft", "energy_above_hull_meV_per_atom": 99, "magnetic_order": "none"}, "notes_on_the_results": {"notes": ["By Löwdin's projections, I's p orbital along the axis of Vzz holds 1.92 electrons, and the two across it 1.72 each on average. These counts move charge from anions to cations, so they compare only between sites with like neighbours, and to about 0.03 electron. In our tests an imbalance of under 0.2 electron followed the gradient poorly.", "Where the asymmetry is near 1, Vzz's sign and axis say little.", "The remaining notes are on the crystal's structure and ground state.", "Another structure of this formula, one built by analogy with a form of TaTe₄I, in space group P-1 too, with much the same sites but 4% larger in volume, lies 11 meV per atom below the crystal.", "In r²SCAN+rVV10, a gap as narrow as this crystal's is often half the real one, or less."]}, "run_times": {"this_property": ["r²SCAN+rVV10 single point with electric field gradients (12 atoms, 120 k-points): 21 s on 16 vCPUs (Intel Xeon).", "r²SCAN+rVV10 single point (12 atoms, 120 k-points): 15 s on 16 vCPUs (AMD EPYC).", "Together these used 9.6 vCPU-minutes."]}}